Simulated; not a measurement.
{"formula": "MgZnO2", "space_group": "Pna2_1", "property": "phonon spectrum", "method": {"name": "harmonic phonons by finite displacements in r²SCAN", "program": "The DFT code for the forces and phonopy 4.13 for the interpolation, with our own scripts for the force constants and sums", "known_error": "In our tests of r²SCAN on insulators without moments, the highest optical frequency at Γ, without any longitudinal shift, was typically 1.3% from the measured one (91 crystals) and the entropy at 298 K 1.2% (62), with nine in ten within about 6 and 4%, but one soft polar mode was 30% too low."}, "notes": ["The force constants are from frozen waves at 8 distinct wavevectors, on a superlattice that is at least 10 Å across.", "The LO–TO splitting is from Born charges and ε∞ found by perturbation theory with r²SCAN.", "The optical frequencies at Γ are without the shift of the longitudinal modes.", "The sums over the modes are given whether or not the crystal survives to each temperature, and leave out anharmonicity and thermal expansion.", "An instability between the calculated wavevectors could be missed, as could a weak one to a uniform strain.", "The Debye temperature is that of a Debye spectrum with the same mean frequency, and can lie far from the usual one, which rests on the sound waves.", "The dispersion's lines are in the reciprocal axes of the conventional cell, and run from Γ up to the wave that doubles the primitive cell. A point with * is interpolated, which is least sure for the lowest branches, and can make a real mode imaginary. At ζ = 0 the longitudinal modes have their shift for that direction.", "Wavevectors q are in the reciprocal axes of the conventional cell.", "The remaining notes are on the crystal's structure and ground state.", "The gap in r²SCAN is typically 20 to 30% too narrow, by our tests."], "structure": {"cell": {"a": 5.644, "b": 6.494, "c": 5.154}, "sites": [["Mg", "4a", 0.0863, 0.1249, 0], ["Zn", "4a", 0.0825, 0.6251, -0.0002], ["O", "4a", 0.083, 0.1232, 0.6164], ["O", "4a", 0.0825, 0.6267, 0.6142]], "relaxed_in": "r²SCAN", "starting_structure": "a calculated one from the Alexandria database"}, "values": {"has_imaginary_modes": false, "highest_frequency_cm-1": 670, "optical_frequencies_at_gamma_cm-1": [108, 115, 121, 134, 154, 155, 158, 183, 189, 198, 219, 231, 239, 271, 288, 292, 340, 342, 360, 365, 367, 429, 433, 439, 452, 456, 457, 466, 484, 487, 492, 496, 504, 510, 527, 532, 533, 538, 539, 549, 550, 554, 558, 577, 578], "highest_longitudinal_frequency_at_gamma_cm-1": 670, "frequencies_at_zone_boundary_cm-1": {"q = (1/2, 0, 0)": [81, 81, 96, 96, 108, 108, 147, 147, 157, 157, 162, 162, 232, 232, 237, 237, 244, 244, 320, 320, 351, 351, 360, 360, 431, 431, 444, 444, 465, 465, 482, 482, 490, 490, 512, 512, 519, 519, 525, 525, 547, 547, 553, 553, 560, 560, 638, 638], "q = (0, 1/2, 0)": [83, 83, 85, 85, 144, 144, 154, 154, 165, 165, 174, 174, 223, 223, 238, 238, 250, 250, 319, 319, 349, 349, 358, 358, 432, 432, 444, 444, 473, 473, 479, 479, 501, 501, 513, 513, 521, 521, 529, 529, 536, 536, 548, 548, 557, 557, 642, 642], "q = (0, 0, 1/2)": [90, 90, 91, 91, 121, 121, 123, 123, 138, 138, 150, 150, 210, 210, 217, 217, 235, 235, 332, 332, 353, 353, 384, 384, 437, 437, 442, 442, 461, 461, 482, 482, 501, 501, 508, 508, 535, 535, 544, 544, 547, 547, 560, 560, 562, 562, 611, 611], "q = (1/2, 1/2, 0)": [110, 110, 114, 114, 122, 122, 134, 134, 167, 167, 178, 178, 239, 239, 241, 241, 250, 250, 296, 296, 347, 347, 351, 351, 432, 432, 451, 451, 472, 472, 474, 474, 501, 501, 508, 508, 510, 510, 522, 522, 541, 541, 548, 548, 594, 594, 628, 628], "q = (0, 1/2, 1/2)": [111, 111, 118, 118, 120, 120, 130, 130, 149, 149, 156, 156, 208, 208, 222, 222, 254, 254, 300, 300, 353, 353, 377, 377, 430, 430, 448, 448, 458, 458, 489, 489, 502, 502, 514, 514, 530, 530, 539, 539, 544, 544, 553, 553, 578, 578, 622, 622], "q = (1/2, 0, 1/2)": [117, 117, 117, 117, 132, 132, 132, 132, 142, 142, 142, 142, 185, 185, 185, 185, 285, 285, 285, 285, 370, 370, 370, 370, 436, 436, 436, 436, 474, 474, 474, 474, 507, 507, 507, 507, 533, 533, 533, 533, 552, 552, 552, 552, 600, 600, 600, 600], "q = (1/2, 1/2, 1/2)": [120, 120, 124, 124, 132, 132, 139, 139, 154, 154, 156, 156, 192, 192, 201, 201, 290, 290, 292, 292, 350, 350, 355, 355, 430, 430, 443, 443, 469, 469, 475, 475, 495, 495, 501, 501, 533, 533, 535, 535, 572, 572, 575, 575, 592, 592, 594, 594]}, "dispersion_cm-1": {"(ζ, 0, 0)": {"ζ = 0": [0, 0, 0, 108, 115, 121, 134, 154, 155, 158, 183, 189, 198, 219, 237, 239, 271, 288, 292, 340, 342, 360, 366, 367, 429, 433, 439, 456, 457, 466, 484, 485, 487, 492, 504, 510, 527, 529, 532, 533, 539, 539, 549, 554, 558, 569, 578, 670], "ζ = 1/4*": [46, 50, 98, 102, 123, 125, 128, 137, 154, 160, 167, 180, 194, 226, 227, 241, 268, 284, 302, 332, 345, 351, 360, 366, 429, 432, 438, 455, 460, 468, 482, 483, 491, 491, 507, 512, 518, 526, 527, 533, 541, 541, 546, 549, 567, 569, 601, 662], "ζ = 1/2": [81, 81, 96, 96, 108, 108, 147, 147, 157, 157, 162, 162, 232, 232, 237, 237, 244, 244, 320, 320, 351, 351, 360, 360, 431, 431, 444, 444, 465, 465, 482, 482, 490, 490, 512, 512, 519, 519, 525, 525, 547, 547, 553, 553, 560, 560, 638, 638]}, "(0, ζ, 0)": {"ζ = 0": [0, 0, 0, 108, 115, 121, 134, 154, 155, 158, 183, 189, 198, 219, 231, 239, 274, 288, 292, 342, 343, 360, 365, 370, 429, 433, 439, 452, 457, 466, 476, 487, 490, 492, 496, 510, 527, 530, 532, 533, 538, 549, 550, 554, 558, 577, 578, 666], "ζ = 1/4*": [42, 44, 85, 114, 118, 131, 142, 145, 156, 167, 180, 180, 211, 218, 240, 243, 257, 264, 309, 334, 343, 357, 360, 365, 430, 432, 440, 449, 464, 476, 477, 479, 490, 502, 507, 509, 522, 528, 532, 533, 534, 541, 547, 553, 556, 561, 611, 660], "ζ = 1/2": [83, 83, 85, 85, 144, 144, 154, 154, 165, 165, 174, 174, 223, 223, 238, 238, 250, 250, 319, 319, 349, 349, 358, 358, 432, 432, 444, 444, 473, 473, 479, 479, 501, 501, 513, 513, 521, 521, 529, 529, 536, 536, 548, 548, 557, 557, 642, 642]}, "(0, 0, ζ)": {"ζ = 0": [0, 0, 0, 108, 115, 121, 134, 154, 155, 158, 183, 189, 198, 219, 231, 245, 271, 288, 292, 340, 343, 360, 365, 367, 433, 439, 452, 456, 457, 466, 485, 485, 487, 496, 504, 509, 526, 527, 532, 538, 539, 549, 550, 554, 558, 577, 578, 641], "ζ = 1/4*": [51, 51, 109, 111, 111, 119, 122, 131, 150, 154, 155, 167, 196, 219, 221, 230, 232, 288, 313, 337, 350, 353, 372, 379, 434, 440, 448, 450, 458, 472, 472, 492, 493, 494, 502, 509, 533, 533, 535, 541, 546, 551, 552, 558, 562, 574, 580, 634], "ζ = 1/2": [90, 90, 91, 91, 121, 121, 123, 123, 138, 138, 150, 150, 210, 210, 217, 217, 235, 235, 332, 332, 353, 353, 384, 384, 437, 437, 442, 442, 461, 461, 482, 482, 501, 501, 508, 508, 535, 535, 544, 544, 547, 547, 560, 560, 562, 562, 611, 611]}}, "density_of_states": {"bin_width_cm-1": 40, "percent_of_modes": [0, 1, 8, 12, 6, 6, 4, 3, 6, 3, 5, 9, 12, 15, 5, 3, 1]}, "mean_frequency_cm-1": 362, "mean_frequency_by_element_cm-1": {"Mg": 359, "Zn": 186, "O": 451}, "debye_temperature_of_the_mean_frequency_K": 694, "widest_gap_cm-1": 43, "branch_groups": [{"branches": 24, "range_cm-1": [0, 384], "kinetic_energy_percent": {"Zn": 47, "Mg": 31, "O": 22}}, {"branches": 24, "range_cm-1": [427, 670], "kinetic_energy_percent": {"O": 78, "Mg": 19}}], "zero_point_energy_meV_per_atom": 67.3, "vibrational_free_energy_meV_per_atom": {"50 K": 67, "100 K": 66, "200 K": 58, "298 K": 42, "600 K": -40, "1000 K": -206}, "vibrational_entropy_J_per_K_mol_atoms": {"50 K": 1.0, "100 K": 4.2, "200 K": 11.6, "298 K": 18.3, "600 K": 33.3, "1000 K": 45.5}, "isochoric_heat_capacity_J_per_K_mol_atoms": {"50 K": 2.5, "100 K": 7.1, "200 K": 14.7, "298 K": 19.0, "600 K": 23.2, "1000 K": 24.3}, "isochoric_specific_heat_at_298_K_J_per_g_K": 0.623, "mean_on_site_force_constant_N_per_m": {"Mg": 217, "Zn": 178, "O": 209}, "rms_displacement_along_one_axis_at_298_K_Å": {"Mg": 0.08, "Zn": 0.082, "O": 0.081}, "rms_displacement_along_one_axis_at_0_K_Å": {"Mg": 0.05, "Zn": 0.042, "O": 0.054}, "rms_displacement_by_axis_at_298_K_Å": {"Mg": {"a": 0.077, "b": 0.078, "c": 0.085}, "Zn": {"a": 0.081, "b": 0.08, "c": 0.085}, "O": {"a": 0.079, "b": 0.079, "c": 0.084}}}, "ground_state": {"method": "r²SCAN", "program": "dft", "energy_above_hull_meV_per_atom": 52, "magnetic_order": "none"}, "notes_on_the_results": {"notes": ["The zone's boundary is listed only where a wave doubles the cell. The softest mode there has 63% of its kinetic energy on Zn, 22% on O and 15% on Mg, and moves the atoms mostly along b. Zn moves furthest."]}, "run_times": {"this_property": ["r²SCAN single point (16 atoms, 128 k-points): 27 s on 4 vCPUs (AMD EPYC).", "r²SCAN single point, 109 runs: from 9 s (16 atoms, 128 k-points) to 42 s (32 atoms, 4×4×4 k-mesh) on 16 vCPUs, summing to 35 min.", "r²SCAN DFPT permittivity and Born charges with their ground state (16 atoms, 96 k-points, further k-points of its own for the field's response): 23 s on 16 vCPUs (AMD EPYC).", "phonopy, phonon spectrum and thermal properties from given force constants (16 atoms): 3 s on 4 vCPUs (AMD EPYC).", "phonopy, phonon density of states from given force constants (16 atoms): 2 s on 4 vCPUs (AMD EPYC).", "phonopy, phonon dispersion from given force constants (16 atoms): 2 s on 4 vCPUs (AMD EPYC).", "Together these used 9.5 vCPU-hours."]}}